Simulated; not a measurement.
{"formula": "CsKNbSe2S", "space_group": "C2/m", "property": "electric field gradients and quadrupole couplings", "method": {"name": "r²SCAN+rVV10", "program": "dft", "known_error": "In our tests on 74 crystals, 83 quadrupole couplings of various elements lay typically 10% from the measured ones, and within 25% four times in five, though small ones can be far off."}, "notes": ["The gradients are for atoms at rest. Vzz is the tensor's principal value of largest size. A coupling is the size of eQVzz/h, for the isotope's tabulated quadrupole moment Q (Stone, IAEA, INDC(NDS)-0833, 2021). A site's number counts its element's sites in the structure's order."], "caution": "Some of these results are doubtful; see the notes after them.", "values": {"sites": {"Cs": {"Vzz_1e21_V_per_m2": 2.27, "asymmetry": 0.15, "isotope": "133Cs", "quadrupole_coupling_size_MHz": 0.188, "highest_NQR_line_MHz": 0.04}, "K": {"Vzz_1e21_V_per_m2": -0.63, "asymmetry": 0.33, "isotope": "39K", "quadrupole_coupling_size_MHz": 0.914, "highest_NQR_line_MHz": 0.465}, "Nb": {"Vzz_1e21_V_per_m2": -9.59, "asymmetry": 0.87, "Vzz_axis": "at 52° to its shortest bond (to S)", "isotope": "93Nb", "quadrupole_coupling_size_MHz": 74.2, "highest_NQR_line_MHz": 11.6}, "Se1": {"Vzz_1e21_V_per_m2": 5.82, "asymmetry": 0.32}, "Se2": {"Vzz_1e21_V_per_m2": 3.52, "asymmetry": 0.46}, "S": {"Vzz_1e21_V_per_m2": -2.42, "asymmetry": 0.14, "isotope": "33S", "quadrupole_coupling_size_MHz": 4.05, "highest_NQR_line_MHz": 2.03}}}, "structure": {"cell": {"a": 14.17, "b": 7.22, "c": 10.293, "beta": 129.25}, "sites": [["Cs", "4i", 0.2121, 0, 0.8268], ["K", "4i", 0.4181, 0, 0.6531], ["Nb", "4i", 0.1124, 0, 0.1733], ["Se", "4i", 0.1139, 0, 0.4075], ["Se", "4i", 0.3134, 0, 0.2539], ["S", "4g", 0, 0.2595, 0]], "relaxed_in": "r²SCAN+rVV10", "starting_structure": "a calculated one from the Open Quantum Materials Database"}, "ground_state": {"method": "r²SCAN+rVV10", "program": "dft", "energy_above_hull_meV_per_atom": 44, "magnetic_order": "none"}, "notes_on_the_results": {"notes": ["By Löwdin's projections, Nb's d orbitals hold 4.01 electrons, and dxy + dx²−y² − (dxz + dyz)/2 − dz² is −0.27, with z along the axis of Vzz. These counts move charge from anions to cations, so they compare only between sites with like neighbours, and to about 0.03 electron. A positive imbalance makes Vzz more positive, but uneven p orbitals, which aren't counted, often outweigh it.", "Where the asymmetry is near 1, Vzz's sign and axis say little.", "The remaining notes are on the crystal's structure and ground state.", "The crystal's relaxation began in space group P-1 with 12 atoms in the primitive cell, and ended within 0.03 Å of the higher symmetry of space group C2/m.", "At its size, the gap in r²SCAN+rVV10 is typically 20 to 40% too narrow, by our tests, and can be under half the real one."]}, "run_times": {"this_property": ["r²SCAN+rVV10 single point with electric field gradients (12 atoms, 100 k-points): 17 s on 16 vCPUs (Intel Xeon).", "r²SCAN+rVV10 single point (12 atoms, 100 k-points): 26 s on 16 vCPUs (Intel Xeon).", "Together these used 11 vCPU-minutes."]}}